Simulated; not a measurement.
{"formula": "CaTaAsO6", "space_group": "P-31c", "property": "refractive index and optical absorption", "method": {"name": "r²SCAN by independent particles, moved to HSE06's gap, without excitons, local fields, phonons or spin–orbit coupling", "program": "dft", "known_error": "In our tests on 54 crystals with direct gaps over 1.2 eV, it missed the refractive index measured below the gap by 3% on average, while Abbe numbers were about a quarter too high, and absorption near the edge was often only half the measured."}, "notes": ["The onsets share the error of HSE06's gap. In our tests on 35 oxides of early transition metals to which it gave over 4 eV, HSE06's gap was always wider than the measured one, mostly an edge of absorption, by 1.0 eV on average.", "The remaining notes are on the crystal's structure and ground state.", "In a wide-gap oxide of Ti, V, Nb, Ta, Mo or W, the gap in r²SCAN is typically 0 to 15% below the measured edge of absorption, by our tests."], "values": {"refractive_index_at_long_wavelengths": 1.92, "electronic_permittivity": 3.68, "refractive_index_at_589_nm": 1.95, "refractive_index_at_589_nm_by_polarisation": {"across c": 2.0, "along c": 1.86}, "birefringence_at_long_wavelengths": 0.131, "birefringence_at_589_nm": 0.143, "abbe_number": 37, "onset_of_direct_absorption_at_1_per_μm_eV": 5.1, "onset_above_band_gap_eV": 0.53, "onset_of_direct_absorption_at_10_per_μm_eV": 5.48, "direct_absorption_at_589_nm_per_μm": 0, "efficiency_of_an_ideal_solar_cell_0.5_μm_thick_by_direct_absorption_percent": 0.0}, "structure": {"cell": {"a": 5.094, "c": 9.964}, "sites": [["Ca", "2b", 0, 0, 0], ["Ta", "2c", "1/3", "2/3", 0.25], ["As", "2d", "2/3", "1/3", 0.25], ["O", "12i", 0.0217, 0.3859, 0.6452]], "relaxed_in": "r²SCAN", "starting_structure": "a calculated one from the Alexandria database"}, "ground_state": {"method": "r²SCAN", "program": "dft", "energy_above_hull_meV_per_atom": 76, "magnetic_order": "none"}, "notes_on_the_results": {"notes": ["Every transition is moved up by 1.15 eV, which makes the least direct gap 4.59 eV, as in HSE06. The band gap in HSE06 is 4.57 eV, and without phonons nothing is absorbed between the two.", "The transition across r²SCAN's least direct gap, at Γ, is forbidden or nearly so: its Kane energy 2|p|²/m is under 0.01 eV. The first transition at that point whose mean Kane energy is 1 eV or more lies 1.07 eV higher.", "Direct absorption that is under 1 per μm, but can still matter in a thick piece, begins at the least direct gap of 4.59 eV.", "The polarisations' onsets lie close together: their spread, from where one reaches 1 per μm to where all do, is 0.08 eV.", "Up to 12 eV, the mean ε₂, smoothed by 0.1 eV, has peaks of 3.4 at 5.9 eV, 3.9 at 6.8 eV, 2.6 at 8.1 eV and 6.8 at 10.4 eV."]}, "run_times": {"this_property": ["HSE06 single point (18 atoms, 32 k-points): 14 s on 16 vCPUs (AMD EPYC).", "r²SCAN single point with independent-particle optics, 2 runs (18 atoms, 75 k-points): 13 s (1 k-point for the optics, 48 empty bands) and 3.7 min (71 empty bands, k·p interpolation between the k-points) on 4 vCPUs (AMD EPYC).", "Together these used 19 vCPU-minutes."]}}